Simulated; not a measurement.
{"material": "Pt on c-BN(110)", "family": "contacts to nitride semiconductors", "design": {"semiconductor": "c-BN", "face": "(110)", "contact": "Pt"}, "name": "Pt on c-BN(110)", "semiconductor": "c-BN", "semiconductor_face": "(110)", "contact": "Pt", "contact_structure": "fcc", "contact_space_group": "Fm-3m", "spin": "none, so any magnetic order is left out", "terminating_element": null, "segregated_element": null, "method": "Periodic cells of alternating semiconductor and contact, each with two interfaces and its own orientation of the contact, which takes the strain. The learned potential PET-MAD chose each cell's endings and arrangement. Our DFT code then relaxed all but the semiconductor's middle in r²SCAN (PAW, 480 eV). A barrier joins r²SCAN's Fermi level to the bulk's HSE06 band edges through the electrostatic potential in that middle, with spin–orbit coupling in the valence edge. It and the interface energy are means of the cell's two interfaces. The interface energy is against the bulk semiconductor and the strained contact, whose strain energy is the learned potential's, at the chemical potentials given, which are in the middle of any range that is left free, and against the pure element for any added atoms. That with no reservoir has each cell at the potentials that favour it least, of those that the two crystals allow. A relaxation has settled once its forces are under 0.12 eV/Å and the next step promises under 0.03 eV, or once they are under 0.35 eV/Å and two steps have gained under 0.03 eV.", "check_against_measurements": {"summary": "This method failed its comparison with measurements on such contacts. Against published electron barriers of 13 contacts on GaN and AlN, it was 1.16 eV off (root mean square), though studies of n-type and p-type layers differ by more than that among themselves. Within one study, the difference between two contacts was 1.00 eV off, which is worse than the 0.42 eV of predicting none. AlGaN₂, BN, most compounds and interface energies are unchecked. That comparison came before the search was made to favour stoichiometric faces, and a rerun of most of its cases was still worse than predicting none. The calculated gaps of GaN and AlN are 3.15 and 5.61 eV, against a measured 3.43 (Liu et al., MRS Proceedings) and 6.02 (Physical Review B 82, 075208, 2010). So these values are this method's, and aren't known to be a real contact's.", "properties": {}}, "notes": ["every interface is clean and at 0 K; the search lets the outer 3 to 4 Å of each crystal mix, which for a reactive metal can take up most or all of the contact, as that may be only 11 Å thick", "the search is short and can miss the lowest arrangement, and the barriers have no image lowering or band bending", "the k-mesh is shifted to leave out the zone's centre, so states at a band's very edge aren't sampled; a negative barrier means that the Fermi level lies in the band, and its size is rough", "VASP supplied the band edges' small steps from the k-mesh to the true extrema, and the spin–orbit shift", "in choosing the cells, any more or less N than a stoichiometric face has was priced at whichever end of the semiconductor's range of chemical potentials favours it least"], "electron_barrier_eV": 3.08, "hole_barrier_eV": 2.7, "hse06_band_gap_eV": 5.78, "interface_energy_J_per_m2": 3.68, "interface_energy_with_no_reservoir_J_per_m2": 3.68, "values_are": "means over the cells", "cells_without_a_result": 0, "barrier_standard_error_eV": 0.16, "barrier_standard_error_is": "from the 0.27 eV by which such a contact's cells usually scatter", "chemical_potentials_against_the_elements_eV": {"B": -1.32, "N": -1.32, "Pt": 0.0}, "cells": [{"contact_face": "(111)", "contact_strains_percent": [5.9, -2.7], "area_angstrom2": 55.4, "formula": "B96N96Pt48", "electron_barrier_eV": 2.99, "hole_barrier_eV": 2.79, "interface_energy_J_per_m2": 3.64, "k_mesh": [6, 4, 1], "largest_force_eV_per_angstrom": 0.349, "relaxation_settled": true, "thickest_mixed_layer_angstrom": 0.0, "contact_atoms": 48, "contact_atoms_over_3.6_angstrom_from_the_semiconductors": 32, "structure_from_the_learned_potential": {"lattice_angstrom": [[5.11, 0.0, 0.0], [0.0, 10.84, 0.0], [1.592, 1.387, 34.366]], "species": ["Pt", "Pt", "Pt", "Pt", "Pt", "Pt", "Pt", "Pt", "Pt", "Pt", "Pt", "Pt", "Pt", "Pt", "Pt", "Pt", "N", "N", "N", "N", "B", "N", "B", "N", "B", "B", "B", "B", "N", "B", "N", "N", "B", "B", "N", "B", "N", "B", "N", "B", "N", "N", "N", "N", "N", "B", "B", "B", "B", "B", "B", "N", "B", "B", "B", "N", "B", "B", "N", "N", "N", "N", "N", "B", "N", "B", "N", "B", "B", "B", "N", "N", "B", "B", "N", "N", "N", "N", "N", "N", "N", "N", "B", "B", "B", "B", "B", "B", "N", "N", "N", "N", "N", "N", "B", "B", "B", "B", "B", "B", "N", "N", "N", "N", "N", "N", "B", "B", "B", "B", "B", "B", "N", "N", "N", "N", "N", "N", "B", "B", "B", "B", "B", "B", "N", "N", "N", "N", "N", "N", "B", "B", "B", "B", "B", "B", "N", "N", "N", "N", "N", "N", "B", "B", "B", "B", "B", "B", "B", "B", "B", "N", "B", "N", "N", "N", "B", "B", "N", "N", "N", "N", "N", "B", "N", "N", "N", "B", "B", "B", "B", "B", "B", "B", "B", "N", "B", "B", "N", "N", "B", "N", "N", "N", "B", "N", "B", "N", "B", "N", "B", "B", "B", "N", "N", "N", "B", "B", "B", "B", "B", "N", "N", "B", "N", "N", "N", "N", "Pt", "Pt", "Pt", "Pt", "Pt", "Pt", "Pt", "Pt", "Pt", "Pt", "Pt", "Pt", "Pt", "Pt", "Pt", "Pt", "Pt", "Pt", "Pt", "Pt", "Pt", "Pt", "Pt", "Pt", "Pt", "Pt", "Pt", "Pt", "Pt", "Pt", "Pt", "Pt"], "cartesian_positions_angstrom": [[1.1, 6.714, -13.869], [3.497, 2.595, -13.907], [3.745, 10.744, -13.872], [1.261, 9.414, -13.836], [0.879, 4.032, -13.816], [3.487, 5.275, -13.784], [3.756, 8.024, -13.737], [1.034, 1.27, -13.751], [0.227, 2.718, -11.621], [2.843, 6.681, -11.592], [3.094, 9.371, -11.544], [2.995, 1.216, -11.558], [0.217, 5.413, -11.485], [0.611, 8.162, -11.51], [0.358, -0.006, -11.484], [2.721, 3.919, -11.468], [5.102, 2.618, -9.521], [2.579, 6.246, -9.516], [2.552, 2.711, -9.517], [0.028, 9.932, -9.506], [1.266, 9.071, -9.502], [2.559, 9.85, -9.498], [3.795, 1.859, -9.497], [5.127, 6.237, -9.466], [3.852, 9.148, -9.438], [1.283, 5.483, -9.434], [1.289, 1.923, -9.416], [3.858, 5.493, -9.402], [3.854, 8.107, -8.315], [2.568, -0.002, -8.304], [1.299, 0.889, -8.309], [3.83, 0.877, -8.31], [2.568, 7.233, -8.3], [0.006, 3.604, -8.296], [1.284, 8.099, -8.302], [0.017, 7.24, -8.288], [1.288, 4.478, -8.294], [0.014, 0.017, -8.29], [3.838, 4.479, -8.291], [2.562, 3.609, -8.264], [2.559, 9.918, -7.016], [0.003, 2.696, -7.015], [2.561, 6.312, -7.017], [0.005, 9.933, -7.016], [0.013, 6.317, -7.006], [3.838, 1.792, -7.005], [3.843, 9.035, -7.004], [1.28, 9.029, -7.006], [1.289, 1.808, -6.989], [1.284, 5.412, -6.993], [3.845, 5.425, -6.991], [2.567, 2.698, -6.996], [2.563, -0.004, -5.736], [0.007, 3.609, -5.728], [2.558, 7.22, -5.738], [3.841, 0.894, -5.742], [0.01, -0.003, -5.738], [0.008, 7.225, -5.73], [1.286, 0.897, -5.742], [3.836, 8.121, -5.746], [1.284, 8.123, -5.743], [3.839, 4.509, -5.745], [1.287, 4.506, -5.736], [2.565, 3.61, -5.727], [2.558, 9.932, -4.466], [3.838, 9.035, -4.462], [5.113, 2.708, -4.464], [1.284, 9.032, -4.461], [1.279, 1.804, -4.46], [3.841, 1.803, -4.462], [0.005, 6.314, -4.468], [0.006, 9.934, -4.47], [3.838, 5.412, -4.461], [1.284, 5.413, -4.458], [2.56, 6.314, -4.473], [2.56, 2.705, -4.467], [3.832, 4.517, -3.194], [3.832, 8.13, -3.194], [3.832, 0.903, -3.194], [1.278, 4.517, -3.194], [1.278, 8.13, -3.194], [1.278, 0.903, -3.194], [0.0, 7.227, -3.194], [0.0, 0.0, -3.194], [0.0, 3.613, -3.194], [2.555, 7.227, -3.194], [2.555, 0.0, -3.194], [2.555, 3.613, -3.194], [0.0, 6.323, -1.916], [0.0, 9.936, -1.916], [0.0, 2.71, -1.916], [2.555, 6.323, -1.916], [2.555, 9.936, -1.916], [2.555, 2.71, -1.916], [1.278, 9.033, -1.916], [1.278, 1.807, -1.916], [1.278, 5.42, -1.916], [3.832, 9.033, -1.916], [3.832, 1.807, -1.916], [3.832, 5.42, -1.916], [1.278, 8.13, -0.639], [1.278, 0.903, -0.639], [1.278, 4.517, -0.639], [3.832, 8.13, -0.639], [3.832, 0.903, -0.639], [3.832, 4.517, -0.639], [2.555, 0.0, -0.639], [2.555, 3.613, -0.639], [2.555, 7.227, -0.639], [5.11, 0.0, -0.639], [5.11, 3.613, -0.639], [5.11, 7.227, -0.639], [2.555, 9.936, 0.639], [2.555, 2.71, 0.639], [2.555, 6.323, 0.639], [0.0, 9.936, 0.639], [0.0, 2.71, 0.639], [0.0, 6.323, 0.639], [3.832, 1.807, 0.639], [3.832, 5.42, 0.639], [3.832, 9.033, 0.639], [1.278, 1.807, 0.639], [1.278, 5.42, 0.639], [1.278, 9.033, 0.639], [3.832, 0.903, 1.916], [3.832, 4.517, 1.916], [3.832, 8.13, 1.916], [1.278, 0.903, 1.916], [1.278, 4.517, 1.916], [1.278, 8.13, 1.916], [0.0, 3.613, 1.916], [0.0, 7.227, 1.916], [0.0, 0.0, 1.916], [2.555, 3.613, 1.916], [2.555, 7.227, 1.916], [2.555, 0.0, 1.916], [0.0, 2.71, 3.194], [0.0, 6.323, 3.194], [0.0, 9.936, 3.194], [2.555, 2.71, 3.194], [2.555, 6.323, 3.194], [2.555, 9.936, 3.194], [1.278, 5.42, 3.194], [1.278, 9.033, 3.194], [1.278, 1.807, 3.194], [3.832, 5.42, 3.194], [3.832, 9.033, 3.194], [3.832, 1.807, 3.194], [2.557, -0.004, 4.46], [2.556, 7.221, 4.461], [0.004, 0.001, 4.458], [1.282, 0.901, 4.465], [2.552, 3.615, 4.466], [3.831, 0.901, 4.474], [3.834, 4.511, 4.472], [3.832, 8.124, 4.465], [0.003, 7.224, 4.461], [5.112, 3.609, 4.458], [1.272, 4.518, 4.467], [1.28, 8.126, 4.47], [2.557, 9.929, 5.738], [0.006, 9.93, 5.735], [0.004, 6.315, 5.744], [3.837, 9.034, 5.726], [5.108, 2.704, 5.743], [2.554, 2.705, 5.746], [2.557, 6.309, 5.74], [1.283, 9.029, 5.736], [1.28, 1.804, 5.734], [1.28, 5.416, 5.734], [3.83, 1.807, 5.742], [3.837, 5.415, 5.739], [5.111, 7.231, 6.996], [2.557, -0.002, 6.99], [5.115, -0.002, 6.995], [3.831, 8.121, 6.997], [2.558, 7.218, 7.001], [2.551, 3.615, 7.006], [1.282, 8.121, 7.019], [1.275, 4.518, 7.009], [5.111, 3.613, 7.008], [1.282, 0.894, 7.011], [3.831, 0.895, 7.017], [3.833, 4.508, 7.022], [3.84, 9.027, 8.269], [2.565, 9.896, 8.289], [1.278, 5.438, 8.289], [5.11, 9.899, 8.294], [1.286, 9.026, 8.303], [2.57, 6.306, 8.308], [3.835, 5.423, 8.312], [3.827, 1.814, 8.308], [1.27, 1.808, 8.296], [5.103, 6.311, 8.309], [0.008, 2.678, 8.301], [2.531, 2.692, 8.327], [5.114, 7.34, 9.422], [2.556, 0.064, 9.408], [0.009, 0.064, 9.436], [2.546, 3.734, 9.446], [2.6, 7.282, 9.507], [1.282, 0.804, 9.47], [3.839, 4.424, 9.495], [0.033, 3.662, 9.496], [1.268, 4.522, 9.51], [3.848, 8.126, 9.52], [1.294, 8.044, 9.528], [3.827, 0.83, 9.526], [3.67, 9.365, 11.447], [0.863, 5.462, 11.465], [1.073, 0.045, 11.496], [0.684, 2.78, 11.523], [3.329, 6.658, 11.563], [3.295, 3.98, 11.55], [3.563, 1.289, 11.593], [1.045, 8.193, 11.619], [0.14, 6.732, 13.729], [2.667, 2.638, 13.744], [2.916, 10.728, 13.789], [0.372, 9.489, 13.811], [-0.007, 4.033, 13.841], [2.556, 5.356, 13.855], [2.803, 8.053, 13.891], [0.222, 1.333, 13.886], [4.338, 2.663, 16.089], [1.956, 1.284, 16.033], [4.268, 5.389, 16.027], [1.725, 3.981, 16.038], [4.512, 8.085, 16.046], [1.773, 6.703, 16.085], [4.598, -0.056, 16.104], [2.036, 9.42, 16.1], [3.346, 4.016, 18.303], [0.94, 2.632, 18.251], [3.435, 6.718, 18.27], [0.782, 5.36, 18.269], [3.695, 9.436, 18.301], [0.989, 8.053, 18.344], [3.581, 1.319, 18.32], [1.139, -0.09, 18.325]]}, "structure_relaxed_in_r2scan": {"lattice_angstrom": [[5.11, 0.0, 0.0], [0.0, 10.84, 0.0], [1.427, 1.454, 34.322]], "species": ["Pt", "Pt", "Pt", "Pt", "Pt", "Pt", "Pt", "Pt", "Pt", "Pt", "Pt", "Pt", "Pt", "Pt", "Pt", "Pt", "N", "N", "N", "N", "B", "N", "B", "N", "B", "B", "B", "B", "N", "B", "N", "N", "B", "B", "N", "B", "N", "B", "N", "B", "N", "N", "N", "N", "N", "B", "B", "B", "B", "B", "B", "N", "B", "B", "B", "N", "B", "B", "N", "N", "N", "N", "N", "B", "N", "B", "N", "B", "B", "B", "N", "N", "B", "B", "N", "N", "N", "N", "N", "N", "N", "N", "B", "B", "B", "B", "B", "B", "N", "N", "N", "N", "N", "N", "B", "B", "B", "B", "B", "B", "N", "N", "N", "N", "N", "N", "B", "B", "B", "B", "B", "B", "N", "N", "N", "N", "N", "N", "B", "B", "B", "B", "B", "B", "N", "N", "N", "N", "N", "N", "B", "B", "B", "B", "B", "B", "N", "N", "N", "N", "N", "N", "B", "B", "B", "B", "B", "B", "B", "B", "B", "N", "B", "N", "N", "N", "B", "B", "N", "N", "N", "N", "N", "B", "N", "N", "N", "B", "B", "B", "B", "B", "B", "B", "B", "N", "B", "B", "N", "N", "B", "N", "N", "N", "B", "N", "B", "N", "B", "N", "B", "B", "B", "N", "N", "N", "B", "B", "B", "B", "B", "N", "N", "B", "N", "N", "N", "N", "Pt", "Pt", "Pt", "Pt", "Pt", "Pt", "Pt", "Pt", "Pt", "Pt", "Pt", "Pt", "Pt", "Pt", "Pt", "Pt", "Pt", "Pt", "Pt", "Pt", "Pt", "Pt", "Pt", "Pt", "Pt", "Pt", "Pt", "Pt", "Pt", "Pt", "Pt", "Pt"], "cartesian_positions_angstrom": [[1.117, 6.724, -13.883], [3.589, 2.62, -13.873], [3.72, 10.776, -13.879], [1.195, 9.416, -13.832], [1.02, 4.043, -13.791], [3.581, 5.285, -13.742], [3.728, 8.055, -13.748], [1.081, 1.265, -13.745], [0.29, 2.712, -11.601], [2.866, 6.75, -11.563], [3.091, 9.407, -11.545], [2.997, 1.245, -11.52], [0.377, 5.391, -11.51], [0.585, 8.156, -11.484], [0.377, 0.011, -11.452], [2.911, 4.006, -11.36], [5.108, 2.638, -9.532], [2.567, 6.275, -9.523], [2.559, 2.743, -9.508], [0.015, 9.957, -9.507], [1.244, 9.075, -9.538], [2.552, 9.844, -9.513], [3.795, 1.87, -9.531], [5.103, 6.223, -9.506], [3.847, 9.15, -9.471], [1.278, 5.487, -9.465], [1.291, 1.924, -9.464], [3.816, 5.451, -9.471], [3.854, 8.113, -8.339], [2.562, 0.009, -8.342], [1.3, 0.902, -8.322], [3.823, 0.896, -8.32], [2.563, 7.242, -8.33], [0.004, 3.618, -8.323], [1.271, 8.105, -8.325], [0.006, 7.229, -8.334], [1.282, 4.494, -8.301], [0.009, 0.034, -8.31], [3.836, 4.487, -8.29], [2.56, 3.628, -8.279], [2.56, 9.937, -7.036], [0.007, 2.71, -7.028], [2.565, 6.328, -7.026], [0.006, 9.944, -7.025], [-0.003, 6.326, -7.026], [3.834, 1.81, -7.026], [3.841, 9.042, -7.035], [1.281, 9.036, -7.035], [1.285, 1.812, -7.015], [1.277, 5.431, -7.02], [3.839, 5.42, -7.012], [2.556, 2.709, -7.007], [2.558, -0.006, -5.749], [0.004, 3.611, -5.745], [2.557, 7.227, -5.752], [3.835, 0.9, -5.754], [0.004, -0.003, -5.75], [0.006, 7.225, -5.751], [1.282, 0.901, -5.75], [3.836, 8.128, -5.765], [1.281, 8.131, -5.754], [3.836, 4.513, -5.742], [1.281, 4.516, -5.754], [2.558, 3.612, -5.741], [2.561, 9.933, -4.468], [3.835, 9.026, -4.477], [5.111, 2.705, -4.47], [1.281, 9.033, -4.472], [1.279, 1.802, -4.469], [3.836, 1.799, -4.471], [0.004, 6.322, -4.469], [-0.0, 9.935, -4.471], [3.835, 5.419, -4.468], [1.28, 5.415, -4.473], [2.556, 6.323, -4.473], [2.558, 2.706, -4.469], [3.832, 4.517, -3.194], [3.832, 8.13, -3.194], [3.832, 0.903, -3.194], [1.278, 4.517, -3.194], [1.278, 8.13, -3.194], [1.278, 0.903, -3.194], [0.0, 7.227, -3.194], [0.0, 0.0, -3.194], [0.0, 3.613, -3.194], [2.555, 7.227, -3.194], [2.555, 0.0, -3.194], [2.555, 3.613, -3.194], [0.0, 6.323, -1.916], [0.0, 9.936, -1.916], [0.0, 2.71, -1.916], [2.555, 6.323, -1.916], [2.555, 9.936, -1.916], [2.555, 2.71, -1.916], [1.278, 9.033, -1.916], [1.278, 1.807, -1.916], [1.278, 5.42, -1.916], [3.832, 9.033, -1.916], [3.832, 1.807, -1.916], [3.832, 5.42, -1.916], [1.278, 8.13, -0.639], [1.278, 0.903, -0.639], [1.278, 4.517, -0.639], [3.832, 8.13, -0.639], [3.832, 0.903, -0.639], [3.832, 4.517, -0.639], [2.555, 0.0, -0.639], [2.555, 3.613, -0.639], [2.555, 7.227, -0.639], [5.11, 0.0, -0.639], [5.11, 3.613, -0.639], [5.11, 7.227, -0.639], [2.555, 9.936, 0.639], [2.555, 2.71, 0.639], [2.555, 6.323, 0.639], [0.0, 9.936, 0.639], [0.0, 2.71, 0.639], [0.0, 6.323, 0.639], [3.832, 1.807, 0.639], [3.832, 5.42, 0.639], [3.832, 9.033, 0.639], [1.278, 1.807, 0.639], [1.278, 5.42, 0.639], [1.278, 9.033, 0.639], [3.832, 0.903, 1.916], [3.832, 4.517, 1.916], [3.832, 8.13, 1.916], [1.278, 0.903, 1.916], [1.278, 4.517, 1.916], [1.278, 8.13, 1.916], [0.0, 3.613, 1.916], [0.0, 7.227, 1.916], [0.0, 0.0, 1.916], [2.555, 3.613, 1.916], [2.555, 7.227, 1.916], [2.555, 0.0, 1.916], [0.0, 2.71, 3.194], [0.0, 6.323, 3.194], [0.0, 9.936, 3.194], [2.555, 2.71, 3.194], [2.555, 6.323, 3.194], [2.555, 9.936, 3.194], [1.278, 5.42, 3.194], [1.278, 9.033, 3.194], [1.278, 1.807, 3.194], [3.832, 5.42, 3.194], [3.832, 9.033, 3.194], [3.832, 1.807, 3.194], [2.554, 0.0, 4.468], [2.554, 7.224, 4.47], [0.0, -0.007, 4.472], [1.274, 0.904, 4.473], [2.555, 3.613, 4.473], [3.836, 0.905, 4.477], [3.833, 4.518, 4.473], [3.833, 8.13, 4.47], [0.0, 7.222, 4.47], [5.109, 3.612, 4.472], [1.276, 4.519, 4.473], [1.276, 8.131, 4.474], [2.554, 9.945, 5.747], [0.0, 9.94, 5.756], [0.001, 6.324, 5.752], [3.829, 9.04, 5.74], [5.108, 2.714, 5.756], [2.557, 2.722, 5.765], [2.554, 6.329, 5.755], [1.28, 9.037, 5.75], [1.28, 1.817, 5.75], [1.279, 5.423, 5.749], [3.83, 1.814, 5.754], [3.83, 5.423, 5.75], [5.107, 7.234, 7.018], [2.552, 0.008, 7.018], [5.111, 0.012, 7.026], [3.839, 8.136, 7.006], [2.558, 7.239, 7.027], [2.551, 3.632, 7.039], [1.273, 8.135, 7.028], [1.271, 4.529, 7.022], [5.11, 3.618, 7.036], [1.28, 0.911, 7.026], [3.827, 0.913, 7.026], [3.836, 4.525, 7.037], [3.834, 9.038, 8.29], [2.562, 9.909, 8.292], [1.271, 5.457, 8.304], [5.109, 9.91, 8.305], [1.283, 9.038, 8.325], [2.565, 6.323, 8.319], [3.826, 5.438, 8.34], [3.826, 1.825, 8.334], [1.277, 1.814, 8.337], [5.094, 6.322, 8.316], [0.01, 2.684, 8.325], [2.535, 2.698, 8.345], [5.117, 7.327, 9.471], [2.582, 0.032, 9.472], [0.002, 0.068, 9.46], [2.537, 3.744, 9.471], [2.595, 7.296, 9.532], [1.29, 0.792, 9.5], [3.834, 4.432, 9.508], [0.032, 3.665, 9.529], [1.257, 4.548, 9.502], [3.846, 8.145, 9.519], [1.287, 8.066, 9.532], [3.832, 0.86, 9.525], [3.513, 9.49, 11.339], [0.81, 5.553, 11.397], [0.959, 0.1, 11.516], [0.711, 2.84, 11.508], [3.304, 6.743, 11.545], [3.3, 4.076, 11.544], [3.543, 1.412, 11.553], [0.984, 8.259, 11.593], [0.132, 6.772, 13.709], [2.689, 2.708, 13.749], [2.841, 10.782, 13.745], [0.266, 9.55, 13.786], [0.057, 4.086, 13.854], [2.609, 5.429, 13.848], [2.75, 8.125, 13.888], [0.205, 1.4, 13.875], [4.32, 2.719, 16.089], [1.891, 1.335, 15.995], [4.318, 5.441, 16.031], [1.77, 4.049, 16.032], [4.452, 8.145, 15.998], [1.763, 6.773, 16.08], [4.441, -0.004, 16.061], [1.886, 9.482, 16.08], [3.331, 4.09, 18.315], [0.885, 2.708, 18.215], [3.416, 6.78, 18.237], [0.806, 5.426, 18.268], [3.509, 9.491, 18.26], [0.844, 8.123, 18.33], [3.446, 1.377, 18.285], [0.95, -0.013, 18.273]]}}, {"contact_face": "(100)", "contact_strains_percent": [2.5, -3.3], "area_angstrom2": 46.2, "formula": "B80N80Pt42", "electron_barrier_eV": 3.18, "hole_barrier_eV": 2.6, "interface_energy_J_per_m2": 3.71, "k_mesh": [4, 4, 1], "largest_force_eV_per_angstrom": 0.294, "relaxation_settled": true, "thickest_mixed_layer_angstrom": 0.0, "contact_atoms": 42, "contact_atoms_over_3.6_angstrom_from_the_semiconductors": 30, "structure_from_the_learned_potential": {"lattice_angstrom": [[-5.11, 3.613, 0.0], [-2.555, -7.227, 0.0], [1.287, -3.007, 35.063]], "species": ["Pt", "Pt", "Pt", "Pt", "Pt", "Pt", "Pt", "Pt", "Pt", "Pt", "Pt", "Pt", "B", "N", "B", "N", "B", "N", "N", "N", "B", "B", "N", "B", "B", "B", "N", "N", "B", "N", "N", "B", "N", "B", "N", "B", "N", "N", "B", "B", "N", "B", "B", "B", "B", "N", "B", "N", "N", "B", "N", "N", "B", "B", "B", "B", "N", "B", "N", "N", "N", "N", "N", "N", "N", "N", "N", "B", "B", "B", "B", "B", "N", "N", "N", "N", "N", "B", "B", "B", "B", "B", "N", "N", "N", "N", "N", "B", "B", "B", "B", "B", "N", "N", "N", "N", "N", "B", "B", "B", "B", "B", "N", "N", "N", "N", "N", "B", "B", "B", "B", "B", "N", "N", "N", "N", "N", "B", "B", "B", "B", "B", "N", "N", "N", "B", "N", "N", "B", "B", "B", "B", "N", "B", "N", "N", "B", "N", "N", "B", "B", "B", "B", "N", "N", "B", "B", "B", "N", "B", "N", "N", "B", "N", "N", "N", "B", "N", "B", "B", "B", "N", "B", "B", "N", "N", "B", "N", "N", "B", "B", "N", "Pt", "Pt", "Pt", "Pt", "Pt", "Pt", "Pt", "Pt", "Pt", "Pt", "Pt", "Pt", "Pt", "Pt", "Pt", "Pt", "Pt", "Pt", "Pt", "Pt", "Pt", "Pt", "Pt", "Pt", "Pt", "Pt", "Pt", "Pt", "Pt", "Pt"], "cartesian_positions_angstrom": [[-4.983, -2.627, -13.608], [-4.992, 3.388, -13.58], [-6.249, -0.061, -13.517], [-3.674, 1.03, -13.526], [-3.683, -5.053, -13.513], [-2.518, -1.38, -13.394], [-6.807, -2.049, -11.673], [-5.365, -4.237, -11.546], [-4.407, -0.716, -11.544], [-5.589, 1.696, -11.495], [-1.721, 0.553, -11.328], [-2.942, -3.132, -11.275], [-6.412, -1.709, -9.558], [-2.616, -4.528, -9.552], [-3.871, -5.415, -9.537], [-5.08, -0.982, -9.542], [-3.764, -1.746, -9.506], [-5.158, -4.606, -9.504], [-2.506, -0.905, -9.486], [-5.109, 2.607, -9.469], [-1.276, -1.737, -9.431], [-3.86, 1.907, -9.327], [-6.403, -2.718, -8.344], [-5.12, -3.596, -8.316], [-5.104, -0.024, -8.309], [-2.562, -7.207, -8.302], [-3.829, -2.742, -8.298], [-1.282, -2.769, -8.303], [-2.568, -3.63, -8.294], [-3.828, -6.339, -8.283], [-3.828, 0.852, -8.29], [-2.535, -0.01, -8.269], [-5.114, -4.516, -7.017], [-6.395, -1.82, -7.02], [-5.117, -0.926, -7.021], [-3.834, -5.427, -7.004], [-5.111, 2.702, -7.008], [-2.561, -4.532, -7.012], [-3.837, -1.822, -7.003], [-1.276, -1.83, -7.001], [-2.556, -0.925, -6.994], [-3.834, 1.799, -6.982], [-5.11, -3.615, -5.734], [-2.553, -3.621, -5.736], [-2.559, -7.225, -5.732], [-6.389, -2.719, -5.747], [-5.113, -0.016, -5.736], [-3.831, -2.724, -5.739], [-3.84, -6.33, -5.738], [-2.551, -0.013, -5.725], [-1.274, -2.726, -5.737], [-3.835, 0.885, -5.734], [-6.39, -1.808, -4.465], [-3.832, -1.812, -4.462], [-3.831, -5.423, -4.461], [-1.274, -1.811, -4.462], [-5.111, -4.521, -4.464], [-3.834, 1.804, -4.461], [-2.557, -4.518, -4.466], [-5.111, -0.91, -4.463], [-2.555, -0.911, -4.458], [-5.11, 2.709, -4.466], [-3.832, -2.71, -3.194], [-3.832, 0.903, -3.194], [-1.278, -2.71, -3.194], [-3.832, -6.323, -3.194], [-6.387, -2.71, -3.194], [-2.555, 0.0, -3.194], [-5.11, -3.613, -3.194], [0.0, 0.0, -3.194], [-2.555, -3.613, -3.194], [-5.11, 0.0, -3.194], [-2.555, -0.903, -1.916], [-5.11, -4.517, -1.916], [-5.11, 2.71, -1.916], [-2.555, -4.517, -1.916], [-5.11, -0.903, -1.916], [-3.832, -5.42, -1.916], [-3.832, -1.807, -1.916], [-6.387, -1.807, -1.916], [-1.278, -1.807, -1.916], [-3.832, 1.807, -1.916], [-3.832, -6.323, -0.639], [-3.832, -2.71, -0.639], [-6.387, -2.71, -0.639], [-1.278, -2.71, -0.639], [-3.832, 0.903, -0.639], [-2.555, -3.613, -0.639], [-2.555, 0.0, -0.639], [-5.11, 0.0, -0.639], [-2.555, -7.227, -0.639], [-5.11, -3.613, -0.639], [-2.555, -4.517, 0.639], [-2.555, -0.903, 0.639], [-5.11, -0.903, 0.639], [-5.11, 2.71, 0.639], [-5.11, -4.517, 0.639], [-1.278, -1.807, 0.639], [-3.832, -5.42, 0.639], [-3.832, 1.807, 0.639], [-6.387, -1.807, 0.639], [-3.832, -1.807, 0.639], [-1.278, -2.71, 1.916], [-3.832, -6.323, 1.916], [-3.832, 0.903, 1.916], [-6.387, -2.71, 1.916], [-3.832, -2.71, 1.916], [-2.555, -7.227, 1.916], [-2.555, -3.613, 1.916], [-5.11, -3.613, 1.916], [-5.11, 0.0, 1.916], [-2.555, 0.0, 1.916], [-5.11, 2.71, 3.194], [-2.555, -4.517, 3.194], [-5.11, -4.517, 3.194], [-5.11, -0.903, 3.194], [-2.555, -0.903, 3.194], [-6.387, -1.807, 3.194], [-1.278, -1.807, 3.194], [-3.832, -1.807, 3.194], [-3.832, 1.807, 3.194], [-3.832, -5.42, 3.194], [-3.829, -2.707, 4.468], [-3.831, -6.322, 4.465], [-3.836, 0.895, 4.459], [-2.558, -3.619, 4.466], [-1.284, -2.715, 4.467], [-6.388, -2.709, 4.468], [-2.55, -0.001, 4.462], [-7.665, -3.612, 4.458], [-5.106, -3.609, 4.457], [-5.115, -0.003, 4.461], [-5.114, 2.704, 5.736], [-3.831, 1.804, 5.721], [-2.556, -0.912, 5.741], [-2.556, -4.519, 5.753], [-3.835, -5.413, 5.73], [-5.116, -4.518, 5.731], [-5.108, -0.911, 5.739], [-3.833, -1.812, 5.741], [-6.388, -1.8, 5.736], [-1.282, -1.81, 5.732], [-2.559, -7.223, 6.984], [-3.829, 0.894, 6.991], [-3.836, -6.322, 7.008], [-2.555, -0.01, 6.999], [-5.112, 0.0, 6.998], [-5.11, -3.612, 6.997], [-3.835, -2.723, 7.016], [-2.556, -3.616, 7.022], [-6.391, -2.704, 7.017], [-1.282, -2.716, 7.018], [-3.81, 1.813, 8.262], [-5.103, -4.518, 8.278], [-5.109, 2.666, 8.286], [-5.102, -0.913, 8.297], [-3.839, -5.387, 8.301], [-2.564, -0.944, 8.3], [-3.847, -1.809, 8.288], [-1.279, -1.821, 8.315], [-6.394, -1.771, 8.311], [-2.571, -4.511, 8.341], [-2.577, -7.114, 9.319], [-2.546, 0.088, 9.427], [-1.268, 0.812, 9.463], [-3.778, 0.917, 9.479], [-5.039, 0.082, 9.507], [-6.433, -2.785, 9.497], [-1.249, -2.778, 9.548], [-5.145, -3.593, 9.533], [-2.581, -3.504, 9.557], [-3.891, -2.704, 9.548], [-4.222, -1.313, 11.268], [-5.556, -4.861, 11.319], [-1.76, -0.103, 11.493], [-5.69, 1.099, 11.544], [-6.645, -2.427, 11.54], [-2.978, -3.849, 11.668], [-3.802, 0.437, 13.39], [-4.965, -3.24, 13.506], [-4.958, 2.846, 13.523], [-2.426, -1.861, 13.516], [-3.724, -5.639, 13.576], [-6.264, -0.814, 13.605], [-5.655, -5.024, 15.534], [-1.824, -0.171, 15.533], [-5.63, 1.038, 15.528], [-4.37, -1.392, 15.499], [-3.093, -3.78, 15.52], [-6.917, -2.608, 15.556], [-3.742, 0.408, 17.531], [-2.443, -1.984, 17.503], [-6.292, -0.781, 17.52], [-5.0, -3.184, 17.543], [-3.74, -5.604, 17.54], [-4.988, 2.837, 17.546], [-4.368, -1.383, 19.528], [-3.07, -3.782, 19.526], [-6.912, -2.587, 19.562], [-5.633, -4.981, 19.542], [-1.799, -0.21, 19.507], [-5.645, 0.989, 19.53]]}, "structure_relaxed_in_r2scan": {"lattice_angstrom": [[-5.11, 3.613, 0.0], [-2.555, -7.227, 0.0], [1.27, -2.984, 35.007]], "species": ["Pt", "Pt", "Pt", "Pt", "Pt", "Pt", "Pt", "Pt", "Pt", "Pt", "Pt", "Pt", "B", "N", "B", "N", "B", "N", "N", "N", "B", "B", "N", "B", "B", "B", "N", "N", "B", "N", "N", "B", "N", "B", "N", "B", "N", "N", "B", "B", "N", "B", "B", "B", "B", "N", "B", "N", "N", "B", "N", "N", "B", "B", "B", "B", "N", "B", "N", "N", "N", "N", "N", "N", "N", "N", "N", "B", "B", "B", "B", "B", "N", "N", "N", "N", "N", "B", "B", "B", "B", "B", "N", "N", "N", "N", "N", "B", "B", "B", "B", "B", "N", "N", "N", "N", "N", "B", "B", "B", "B", "B", "N", "N", "N", "N", "N", "B", "B", "B", "B", "B", "N", "N", "N", "N", "N", "B", "B", "B", "B", "B", "N", "N", "N", "B", "N", "N", "B", "B", "B", "B", "N", "B", "N", "N", "B", "N", "N", "B", "B", "B", "B", "N", "N", "B", "B", "B", "N", "B", "N", "N", "B", "N", "N", "N", "B", "N", "B", "B", "B", "N", "B", "B", "N", "N", "B", "N", "N", "B", "B", "N", "Pt", "Pt", "Pt", "Pt", "Pt", "Pt", "Pt", "Pt", "Pt", "Pt", "Pt", "Pt", "Pt", "Pt", "Pt", "Pt", "Pt", "Pt", "Pt", "Pt", "Pt", "Pt", "Pt", "Pt", "Pt", "Pt", "Pt", "Pt", "Pt", "Pt"], "cartesian_positions_angstrom": [[-4.993, -2.647, -13.618], [-5.027, 3.348, -13.578], [-6.307, -0.133, -13.541], [-3.714, 0.986, -13.539], [-3.726, -5.096, -13.499], [-2.529, -1.418, -13.404], [-6.853, -2.099, -11.668], [-5.381, -4.272, -11.561], [-4.458, -0.74, -11.556], [-5.619, 1.645, -11.505], [-1.785, 0.487, -11.293], [-2.973, -3.132, -11.274], [-6.41, -1.72, -9.582], [-2.618, -4.515, -9.569], [-3.88, -5.413, -9.55], [-5.076, -0.976, -9.562], [-3.75, -1.752, -9.549], [-5.155, -4.574, -9.507], [-2.492, -0.868, -9.502], [-5.099, 2.612, -9.492], [-1.27, -1.733, -9.459], [-3.849, 1.912, -9.332], [-6.4, -2.702, -8.344], [-5.113, -3.57, -8.328], [-5.103, -0.011, -8.336], [-2.561, -7.197, -8.325], [-3.818, -2.717, -8.311], [-1.284, -2.753, -8.316], [-2.571, -3.616, -8.308], [-3.83, -6.325, -8.289], [-3.83, 0.866, -8.287], [-2.535, 0.01, -8.28], [-5.113, -4.505, -7.026], [-6.395, -1.802, -7.035], [-5.115, -0.913, -7.036], [-3.83, -5.412, -7.016], [-5.102, 2.71, -7.018], [-2.557, -4.519, -7.02], [-3.829, -1.803, -7.026], [-1.271, -1.811, -7.02], [-2.546, -0.909, -7.011], [-3.829, 1.814, -6.993], [-5.111, -3.607, -5.747], [-2.555, -3.61, -5.752], [-2.557, -7.225, -5.746], [-6.391, -2.709, -5.756], [-5.113, -0.005, -5.754], [-3.832, -2.708, -5.75], [-3.834, -6.321, -5.739], [-2.55, -0.006, -5.741], [-1.275, -2.711, -5.751], [-3.833, 0.897, -5.744], [-6.391, -1.805, -4.472], [-3.833, -1.807, -4.47], [-3.833, -5.416, -4.466], [-1.275, -1.807, -4.469], [-5.114, -4.515, -4.47], [-3.833, 1.805, -4.468], [-2.556, -4.51, -4.474], [-5.111, -0.904, -4.474], [-2.554, -0.905, -4.465], [-5.108, 2.712, -4.469], [-3.832, -2.71, -3.194], [-3.832, 0.903, -3.194], [-1.278, -2.71, -3.194], [-3.832, -6.323, -3.194], [-6.387, -2.71, -3.194], [-2.555, 0.0, -3.194], [-5.11, -3.613, -3.194], [0.0, 0.0, -3.194], [-2.555, -3.613, -3.194], [-5.11, 0.0, -3.194], [-2.555, -0.903, -1.916], [-5.11, -4.517, -1.916], [-5.11, 2.71, -1.916], [-2.555, -4.517, -1.916], [-5.11, -0.903, -1.916], [-3.832, -5.42, -1.916], [-3.832, -1.807, -1.916], [-6.387, -1.807, -1.916], [-1.278, -1.807, -1.916], [-3.832, 1.807, -1.916], [-3.832, -6.323, -0.639], [-3.832, -2.71, -0.639], [-6.387, -2.71, -0.639], [-1.278, -2.71, -0.639], [-3.832, 0.903, -0.639], [-2.555, -3.613, -0.639], [-2.555, 0.0, -0.639], [-5.11, 0.0, -0.639], [-2.555, -7.227, -0.639], [-5.11, -3.613, -0.639], [-2.555, -4.517, 0.639], [-2.555, -0.903, 0.639], [-5.11, -0.903, 0.639], [-5.11, 2.71, 0.639], [-5.11, -4.517, 0.639], [-1.278, -1.807, 0.639], [-3.832, -5.42, 0.639], [-3.832, 1.807, 0.639], [-6.387, -1.807, 0.639], [-3.832, -1.807, 0.639], [-1.278, -2.71, 1.916], [-3.832, -6.323, 1.916], [-3.832, 0.903, 1.916], [-6.387, -2.71, 1.916], [-3.832, -2.71, 1.916], [-2.555, -7.227, 1.916], [-2.555, -3.613, 1.916], [-5.11, -3.613, 1.916], [-5.11, 0.0, 1.916], [-2.555, 0.0, 1.916], [-5.11, 2.71, 3.194], [-2.555, -4.517, 3.194], [-5.11, -4.517, 3.194], [-5.11, -0.903, 3.194], [-2.555, -0.903, 3.194], [-6.387, -1.807, 3.194], [-1.278, -1.807, 3.194], [-3.832, -1.807, 3.194], [-3.832, 1.807, 3.194], [-3.832, -5.42, 3.194], [-3.835, -2.7, 4.477], [-3.829, -6.318, 4.473], [-3.83, 0.902, 4.464], [-2.557, -3.605, 4.471], [-1.277, -2.706, 4.472], [-6.389, -2.706, 4.471], [-2.55, 0.002, 4.468], [-7.663, -3.611, 4.466], [-5.11, -3.608, 4.468], [-5.111, 0.002, 4.472], [-5.108, 2.713, 5.746], [-3.829, 1.807, 5.736], [-2.554, -0.902, 5.75], [-2.552, -4.506, 5.757], [-3.828, -5.407, 5.745], [-5.111, -4.51, 5.745], [-5.106, -0.897, 5.754], [-3.832, -1.802, 5.755], [-6.385, -1.797, 5.75], [-1.278, -1.806, 5.753], [-2.553, -7.206, 6.994], [-3.828, 0.909, 7.008], [-3.83, -6.315, 7.015], [-2.555, 0.005, 7.015], [-5.107, 0.009, 7.029], [-5.104, -3.597, 7.02], [-3.829, -2.707, 7.025], [-2.554, -3.6, 7.038], [-6.387, -2.692, 7.031], [-1.277, -2.707, 7.043], [-3.81, 1.828, 8.28], [-5.103, -4.508, 8.293], [-5.106, 2.685, 8.288], [-5.094, -0.897, 8.319], [-3.835, -5.38, 8.322], [-2.56, -0.93, 8.314], [-3.846, -1.797, 8.31], [-1.271, -1.799, 8.336], [-6.391, -1.749, 8.329], [-2.568, -4.492, 8.353], [-2.571, -7.109, 9.336], [-2.543, 0.085, 9.46], [-1.264, 0.821, 9.494], [-3.762, 0.953, 9.506], [-5.023, 0.072, 9.553], [-6.43, -2.753, 9.506], [-1.237, -2.762, 9.561], [-5.155, -3.594, 9.553], [-2.571, -3.506, 9.591], [-3.894, -2.695, 9.574], [-4.224, -1.316, 11.274], [-5.601, -4.912, 11.301], [-1.74, -0.131, 11.498], [-5.718, 1.07, 11.56], [-6.642, -2.459, 11.559], [-2.996, -3.887, 11.683], [-3.774, 0.402, 13.389], [-4.989, -3.271, 13.495], [-4.971, 2.809, 13.562], [-2.442, -1.919, 13.552], [-3.737, -5.669, 13.599], [-6.253, -0.82, 13.623], [-5.666, -5.058, 15.537], [-1.832, -0.196, 15.533], [-5.632, 1.003, 15.527], [-4.373, -1.415, 15.502], [-3.118, -3.806, 15.512], [-6.904, -2.631, 15.547], [-3.752, 0.385, 17.542], [-2.465, -2.002, 17.483], [-6.311, -0.804, 17.483], [-5.022, -3.205, 17.542], [-3.752, -5.622, 17.503], [-5.003, 2.793, 17.503], [-4.401, -1.391, 19.5], [-3.114, -3.799, 19.474], [-6.951, -2.603, 19.5], [-5.676, -5.006, 19.518], [-1.808, -0.227, 19.465], [-5.696, 0.965, 19.492]]}}, {"contact_face": "(111)", "contact_strains_percent": [5.9, 3.8], "area_angstrom2": 36.9, "formula": "B64N64Pt35", "electron_barrier_eV": 3.07, "hole_barrier_eV": 2.71, "interface_energy_J_per_m2": 3.7, "k_mesh": [6, 4, 1], "largest_force_eV_per_angstrom": 0.344, "relaxation_settled": true, "thickest_mixed_layer_angstrom": 0.0, "contact_atoms": 35, "contact_atoms_over_3.6_angstrom_from_the_semiconductors": 25, "structure_from_the_learned_potential": {"lattice_angstrom": [[-5.11, 0.0, 0.0], [-2.555, -7.227, 0.0], [1.33, -2.902, 36.047]], "species": ["Pt", "Pt", "Pt", "Pt", "Pt", "Pt", "Pt", "Pt", "Pt", "Pt", "N", "N", "N", "B", "B", "B", "N", "B", "N", "B", "N", "N", "B", "N", "B", "B", "N", "N", "B", "N", "B", "B", "N", "B", "B", "B", "B", "N", "N", "N", "B", "N", "B", "B", "B", "B", "N", "N", "N", "N", "N", "N", "N", "N", "B", "B", "B", "B", "N", "N", "N", "N", "B", "B", "B", "B", "N", "N", "N", "N", "B", "B", "B", "B", "N", "N", "N", "N", "B", "B", "B", "B", "N", "N", "N", "N", "B", "B", "B", "B", "N", "N", "N", "N", "B", "B", "B", "B", "N", "N", "B", "N", "B", "N", "B", "B", "N", "N", "N", "N", "B", "B", "B", "B", "B", "B", "N", "B", "B", "N", "N", "N", "B", "N", "N", "B", "B", "N", "B", "N", "B", "B", "B", "N", "N", "N", "B", "N", "Pt", "Pt", "Pt", "Pt", "Pt", "Pt", "Pt", "Pt", "Pt", "Pt", "Pt", "Pt", "Pt", "Pt", "Pt", "Pt", "Pt", "Pt", "Pt", "Pt", "Pt", "Pt", "Pt", "Pt", "Pt"], "cartesian_positions_angstrom": [[-6.176, -4.331, -13.79], [-6.329, -7.252, -13.737], [-3.496, -2.818, -13.689], [-3.752, -5.791, -13.634], [-0.928, -1.537, -13.546], [-2.625, -4.093, -11.573], [-5.742, -5.932, -11.562], [-2.758, -1.39, -11.519], [-5.134, -3.17, -11.362], [-3.168, -6.821, -11.294], [-5.067, -4.539, -9.55], [-5.163, -0.906, -9.538], [-2.532, -4.569, -9.528], [-3.792, -5.391, -9.523], [-6.349, -5.35, -9.507], [-3.886, -1.711, -9.471], [-2.58, -1.005, -9.473], [-1.286, -1.716, -9.409], [-3.855, -2.733, -8.317], [-2.563, -3.609, -8.315], [-6.383, -6.338, -8.313], [-1.276, -2.747, -8.31], [-5.114, -7.213, -8.303], [-3.836, -6.339, -8.301], [-5.105, -3.624, -8.29], [-2.562, -7.22, -8.285], [-2.557, -4.521, -7.032], [-2.558, -0.908, -7.024], [-6.386, -5.417, -7.009], [-5.11, -4.522, -7.015], [-3.842, -1.803, -7.007], [-3.835, -5.417, -7.01], [-5.115, -0.901, -7.015], [-1.276, -1.804, -7.003], [-2.558, -3.617, -5.749], [-5.111, -7.227, -5.739], [-5.114, -3.613, -5.741], [-6.391, -6.326, -5.746], [-3.835, -2.713, -5.751], [-1.283, -2.71, -5.747], [-2.553, -7.229, -5.741], [-3.83, -6.326, -5.747], [-3.835, -1.811, -4.468], [-6.386, -5.421, -4.468], [-1.279, -1.807, -4.465], [-3.829, -5.418, -4.469], [-2.551, -4.52, -4.475], [-5.111, -4.521, -4.472], [-2.56, -0.91, -4.471], [-5.111, -0.907, -4.473], [-6.387, -6.323, -3.194], [-3.832, -6.323, -3.194], [-3.832, -2.71, -3.194], [-1.278, -2.71, -3.194], [-5.11, -3.613, -3.194], [-2.555, -3.613, -3.194], [-2.555, 0.0, -3.194], [0.0, 0.0, -3.194], [-5.11, -4.517, -1.916], [-2.555, -4.517, -1.916], [-2.555, -0.903, -1.916], [-5.11, -0.903, -1.916], [-3.832, -1.807, -1.916], [-1.278, -1.807, -1.916], [-3.832, -5.42, -1.916], [-6.387, -5.42, -1.916], [-3.832, -2.71, -0.639], [-1.278, -2.71, -0.639], [-3.832, -6.323, -0.639], [-6.387, -6.323, -0.639], [-2.555, 0.0, -0.639], [0.0, 0.0, -0.639], [-2.555, -3.613, -0.639], [-5.11, -3.613, -0.639], [-2.555, -0.903, 0.639], [-5.11, -0.903, 0.639], [-2.555, -4.517, 0.639], [-5.11, -4.517, 0.639], [-3.832, -5.42, 0.639], [-6.387, -5.42, 0.639], [-1.278, -1.807, 0.639], [-3.832, -1.807, 0.639], [-3.832, -6.323, 1.916], [-6.387, -6.323, 1.916], [-1.278, -2.71, 1.916], [-3.832, -2.71, 1.916], [-2.555, -3.613, 1.916], [-5.11, -3.613, 1.916], [0.0, 0.0, 1.916], [-2.555, 0.0, 1.916], [-2.555, -4.517, 3.194], [-5.11, -4.517, 3.194], [-5.11, -0.903, 3.194], [-2.555, -0.903, 3.194], [-1.278, -1.807, 3.194], [-3.832, -1.807, 3.194], [-6.387, -5.42, 3.194], [-3.832, -5.42, 3.194], [-1.279, -2.716, 4.469], [-6.396, -6.332, 4.469], [-5.113, -7.225, 4.466], [-3.836, -6.326, 4.476], [-2.562, -7.231, 4.465], [-3.832, -2.716, 4.47], [-5.108, -3.611, 4.467], [-2.555, -3.616, 4.47], [-5.113, -0.905, 5.743], [-2.557, -4.519, 5.751], [-2.556, -0.904, 5.741], [-5.11, -4.523, 5.74], [-1.28, -1.81, 5.737], [-6.387, -5.422, 5.74], [-3.832, -5.421, 5.749], [-3.832, -1.81, 5.743], [-2.556, -7.224, 7.005], [-5.111, -3.616, 6.993], [-1.279, -2.722, 7.006], [-5.11, -7.224, 7.0], [-2.552, -3.622, 7.022], [-6.388, -6.324, 7.019], [-3.834, -6.32, 7.03], [-3.832, -2.72, 7.032], [-1.278, -1.805, 8.266], [-5.119, -0.934, 8.291], [-2.556, -0.938, 8.291], [-3.829, -1.803, 8.31], [-3.83, -5.41, 8.32], [-2.545, -4.541, 8.328], [-6.396, -5.411, 8.313], [-5.117, -4.539, 8.325], [-5.098, -3.482, 9.409], [-5.141, -7.164, 9.442], [-2.586, -7.172, 9.455], [-6.422, -6.416, 9.477], [-3.804, -2.795, 9.522], [-1.25, -2.699, 9.522], [-2.498, -3.56, 9.535], [-3.861, -6.37, 9.54], [-1.129, -1.397, 11.35], [-3.673, -0.061, 11.458], [-1.808, -4.322, 11.538], [-4.047, -5.717, 11.569], [-4.096, -2.909, 11.6], [-0.512, -0.104, 13.608], [-3.079, -1.375, 13.648], [-5.808, -2.926, 13.721], [-5.765, -5.76, 13.718], [-3.365, -4.357, 13.772], [-4.85, -1.451, 15.854], [-4.794, -7.241, 15.848], [-2.34, -5.806, 15.846], [-4.992, -4.345, 15.909], [-2.414, -2.893, 15.869], [-4.099, -2.902, 18.039], [-1.461, -1.457, 18.02], [-6.522, -7.233, 17.998], [-3.994, -5.792, 18.008], [-6.632, -4.34, 18.06], [-3.198, -4.358, 20.195], [-5.757, -2.922, 20.23], [-3.199, -1.468, 20.16], [-3.08, -7.236, 20.186], [-5.661, -5.784, 20.156]]}, "structure_relaxed_in_r2scan": {"lattice_angstrom": [[-5.11, 0.0, 0.0], [-2.555, -7.227, 0.0], [1.357, -2.908, 35.988]], "species": ["Pt", "Pt", "Pt", "Pt", "Pt", "Pt", "Pt", "Pt", "Pt", "Pt", "N", "N", "N", "B", "B", "B", "N", "B", "N", "B", "N", "N", "B", "N", "B", "B", "N", "N", "B", "N", "B", "B", "N", "B", "B", "B", "B", "N", "N", "N", "B", "N", "B", "B", "B", "B", "N", "N", "N", "N", "N", "N", "N", "N", "B", "B", "B", "B", "N", "N", "N", "N", "B", "B", "B", "B", "N", "N", "N", "N", "B", "B", "B", "B", "N", "N", "N", "N", "B", "B", "B", "B", "N", "N", "N", "N", "B", "B", "B", "B", "N", "N", "N", "N", "B", "B", "B", "B", "N", "N", "B", "N", "B", "N", "B", "B", "N", "N", "N", "N", "B", "B", "B", "B", "B", "B", "N", "B", "B", "N", "N", "N", "B", "N", "N", "B", "B", "N", "B", "N", "B", "B", "B", "N", "N", "N", "B", "N", "Pt", "Pt", "Pt", "Pt", "Pt", "Pt", "Pt", "Pt", "Pt", "Pt", "Pt", "Pt", "Pt", "Pt", "Pt", "Pt", "Pt", "Pt", "Pt", "Pt", "Pt", "Pt", "Pt", "Pt", "Pt"], "cartesian_positions_angstrom": [[-6.106, -4.276, -13.766], [-6.336, -7.274, -13.724], [-3.547, -2.818, -13.668], [-3.688, -5.749, -13.597], [-0.979, -1.492, -13.602], [-2.592, -4.062, -11.564], [-5.736, -5.928, -11.574], [-2.587, -1.352, -11.52], [-5.06, -3.17, -11.26], [-3.131, -6.817, -11.243], [-5.065, -4.526, -9.549], [-5.173, -0.877, -9.531], [-2.527, -4.554, -9.526], [-3.779, -5.405, -9.542], [-6.351, -5.355, -9.542], [-3.916, -1.743, -9.517], [-2.608, -1.012, -9.484], [-1.298, -1.722, -9.441], [-3.855, -2.716, -8.311], [-2.565, -3.599, -8.322], [-6.386, -6.322, -8.32], [-1.281, -2.729, -8.305], [-5.128, -7.201, -8.325], [-3.848, -6.323, -8.288], [-5.105, -3.608, -8.304], [-2.572, -7.195, -8.3], [-2.568, -4.505, -7.022], [-2.559, -0.893, -7.028], [-6.395, -5.402, -7.028], [-5.117, -4.506, -7.018], [-3.838, -1.794, -7.024], [-3.845, -5.41, -7.01], [-5.117, -0.891, -7.023], [-1.283, -1.799, -7.006], [-2.561, -3.604, -5.744], [-5.117, -7.22, -5.748], [-5.116, -3.607, -5.742], [-6.393, -6.317, -5.757], [-3.841, -2.703, -5.751], [-1.282, -2.706, -5.741], [-2.561, -7.222, -5.746], [-3.841, -6.324, -5.743], [-3.839, -1.803, -4.467], [-6.388, -5.416, -4.471], [-1.282, -1.804, -4.464], [-3.834, -5.424, -4.467], [-2.562, -4.517, -4.473], [-5.106, -4.516, -4.473], [-2.559, -0.901, -4.475], [-5.117, -0.899, -4.471], [-6.387, -6.323, -3.194], [-3.832, -6.323, -3.194], [-3.832, -2.71, -3.194], [-1.278, -2.71, -3.194], [-5.11, -3.613, -3.194], [-2.555, -3.613, -3.194], [-2.555, 0.0, -3.194], [0.0, 0.0, -3.194], [-5.11, -4.517, -1.916], [-2.555, -4.517, -1.916], [-2.555, -0.903, -1.916], [-5.11, -0.903, -1.916], [-3.832, -1.807, -1.916], [-1.278, -1.807, -1.916], [-3.832, -5.42, -1.916], [-6.387, -5.42, -1.916], [-3.832, -2.71, -0.639], [-1.278, -2.71, -0.639], [-3.832, -6.323, -0.639], [-6.387, -6.323, -0.639], [-2.555, 0.0, -0.639], [0.0, 0.0, -0.639], [-2.555, -3.613, -0.639], [-5.11, -3.613, -0.639], [-2.555, -0.903, 0.639], [-5.11, -0.903, 0.639], [-2.555, -4.517, 0.639], [-5.11, -4.517, 0.639], [-3.832, -5.42, 0.639], [-6.387, -5.42, 0.639], [-1.278, -1.807, 0.639], [-3.832, -1.807, 0.639], [-3.832, -6.323, 1.916], [-6.387, -6.323, 1.916], [-1.278, -2.71, 1.916], [-3.832, -2.71, 1.916], [-2.555, -3.613, 1.916], [-5.11, -3.613, 1.916], [0.0, 0.0, 1.916], [-2.555, 0.0, 1.916], [-2.555, -4.517, 3.194], [-5.11, -4.517, 3.194], [-5.11, -0.903, 3.194], [-2.555, -0.903, 3.194], [-1.278, -1.807, 3.194], [-3.832, -1.807, 3.194], [-6.387, -5.42, 3.194], [-3.832, -5.42, 3.194], [-1.277, -2.709, 4.466], [-6.386, -6.32, 4.474], [-5.111, -7.229, 4.471], [-3.837, -6.32, 4.471], [-2.556, -7.225, 4.47], [-3.826, -2.709, 4.474], [-5.107, -3.612, 4.469], [-2.552, -3.615, 4.469], [-5.108, -0.908, 5.742], [-2.553, -4.524, 5.742], [-2.552, -0.907, 5.749], [-5.111, -4.52, 5.752], [-1.276, -1.809, 5.739], [-6.389, -5.421, 5.753], [-3.829, -5.42, 5.751], [-3.831, -1.805, 5.747], [-2.561, -7.222, 7.011], [-5.125, -3.611, 7.016], [-1.291, -2.714, 7.009], [-5.12, -7.221, 7.019], [-2.565, -3.616, 7.013], [-6.396, -6.321, 7.026], [-3.84, -6.318, 7.026], [-3.846, -2.715, 7.024], [-1.286, -1.797, 8.276], [-5.129, -0.923, 8.282], [-2.567, -0.929, 8.296], [-3.839, -1.798, 8.316], [-3.845, -5.402, 8.327], [-2.555, -4.525, 8.316], [-6.415, -5.416, 8.34], [-5.134, -4.533, 8.336], [-5.104, -3.495, 9.43], [-5.152, -7.167, 9.464], [-2.627, -7.206, 9.504], [-6.447, -6.43, 9.504], [-3.816, -2.796, 9.517], [-1.241, -2.682, 9.519], [-2.498, -3.557, 9.554], [-3.884, -6.35, 9.529], [-1.025, -1.334, 11.246], [-3.597, -0.076, 11.46], [-1.782, -4.372, 11.519], [-4.067, -5.646, 11.545], [-4.036, -2.874, 11.586], [-0.508, -0.064, 13.562], [-3.054, -1.375, 13.653], [-5.795, -2.885, 13.68], [-5.763, -5.73, 13.721], [-3.332, -4.312, 13.768], [-4.825, -1.421, 15.814], [-4.78, -7.23, 15.825], [-2.331, -5.772, 15.826], [-4.956, -4.314, 15.884], [-2.351, -2.872, 15.854], [-4.031, -2.862, 17.996], [-1.412, -1.432, 18.004], [-6.5, -7.212, 17.971], [-3.984, -5.767, 17.964], [-6.558, -4.308, 18.041], [-3.168, -4.361, 20.124], [-5.685, -2.871, 20.21], [-3.134, -1.441, 20.145], [-3.038, -7.205, 20.138], [-5.653, -5.763, 20.118]]}}], "run_times": ["structure search with the learned potential PET-MAD, 4 runs (150 to 240 atoms): 569 to 1,479 s each on 16 vCPUs (AMD EPYC, Intel Xeon).", "r²SCAN relaxation in our DFT code, 3 runs (163 to 240 atoms): 293 to 799 s each on 16 vCPUs (AMD EPYC).", "r²SCAN single point in our DFT code (240 atoms): 2,262 s on 16 vCPUs (AMD EPYC).", "r²SCAN single point in our DFT code, 2 runs (163 to 202 atoms): 108 to 236 s each on 16 vCPUs (AMD EPYC)."]}